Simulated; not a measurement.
{"formula": "Ba2EuAlO5", "space_group": "P2_1", "property": "electric field gradients and quadrupole couplings", "method": {"name": "r²SCAN", "program": "dft", "known_error": "In our tests on 74 crystals, none a known magnet or with a U, 83 quadrupole couplings lay typically 10% from the measured ones, but small ones can be far off, and in four salts with nearly degenerate d orbitals Fe's Mössbauer splittings were mostly 1.6 to 3 times too large."}, "notes": ["The gradients are for atoms at rest. Vzz is the tensor's principal value of largest size. A coupling is the size of eQVzz/h, for the isotope's tabulated quadrupole moment Q (Stone, IAEA, INDC(NDS)-0833, 2021). A site's number counts its element's sites in the structure's order.", "Spin–orbit coupling is left out, which can move the gradients at and beside Eu. In our tests it moved some heavy elements' by next to nothing, and Bi's in Bi₂Se₃ by over half.", "The gradients are those of the magnetic state, whose order, uneven filling of the orbitals or slight distortion can give a site a gradient or an asymmetry that the structure's symmetry forbids. Where it makes a site's atoms differ, the largest is given. An NQR line leaves out the hyperfine field of that order, which would split it.", "The remaining notes are on the crystal's structure and ground state.", "r²SCAN puts Eu's filled 4f levels too high, which narrows the gap of a compound of divalent Eu or closes it, and its volume can be 5% too small. It also binds trivalent Eu too weakly, by about 0.6 eV for each Eu atom beyond its usual error, in our test against measurement.", "Beside the open 4f shell of trivalent Ce, Eu or Yb, the gap in r²SCAN usually opens at the 4f levels, and was 4 to 8 times too narrow in our tests on five oxides.", "r²SCAN can choose the wrong magnetic order, or give one to a crystal that really has none."], "caution": "Some of these results are doubtful; see the notes after them.", "values": {"sites": {"Ba1": {"Vzz_1e21_V_per_m2": -9.28, "asymmetry": 0.71, "isotope": "137Ba", "quadrupole_coupling_size_MHz": 53.0, "highest_NQR_line_MHz": 28.7}, "Ba2": {"Vzz_1e21_V_per_m2": -15.9, "asymmetry": 0.64, "isotope": "137Ba", "quadrupole_coupling_size_MHz": 90.8, "highest_NQR_line_MHz": 48.4}, "Eu": {"Vzz_1e21_V_per_m2": null}, "Al": {"Vzz_1e21_V_per_m2": -1.17, "asymmetry": 0.5, "Vzz_axis": "at 19° to its shortest bond (to O)", "isotope": "27Al", "quadrupole_coupling_size_MHz": 4.15, "highest_NQR_line_MHz": 1.19}, "O1": {"Vzz_1e21_V_per_m2": -1.37, "asymmetry": 0.91, "isotope": "17O", "quadrupole_coupling_size_MHz": 0.85, "highest_NQR_line_MHz": 0.228}, "O2": {"Vzz_1e21_V_per_m2": -1.04, "asymmetry": 0.61, "isotope": "17O", "quadrupole_coupling_size_MHz": 0.644, "highest_NQR_line_MHz": 0.182}, "O3": {"Vzz_1e21_V_per_m2": -0.88, "asymmetry": 0.76, "isotope": "17O", "quadrupole_coupling_size_MHz": 0.543, "highest_NQR_line_MHz": 0.149}, "O4": {"Vzz_1e21_V_per_m2": 0.88, "asymmetry": 0.78, "isotope": "17O", "quadrupole_coupling_size_MHz": 0.542, "highest_NQR_line_MHz": 0.149}, "O5": {"Vzz_1e21_V_per_m2": 1.66, "asymmetry": 0.61, "isotope": "17O", "quadrupole_coupling_size_MHz": 1.03, "highest_NQR_line_MHz": 0.29}}}, "structure": {"cell": {"a": 7.279, "b": 6.063, "c": 7.483, "beta": 117.06}, "sites": [["Ba", "2a", 0.1267, 0.0003, 0.3912], ["Ba", "2a", 0.3239, 0.5, 0.1365], ["Eu", "2a", 0.3984, 0.5007, 0.6529], ["Al", "2a", 0.1655, 0.9962, 0.8409], ["O", "2a", 0.0982, 0.5064, 0.3358], ["O", "2a", 0.2269, 0.0083, 0.0968], ["O", "2a", 0.2582, 0.7466, 0.7884], ["O", "2a", 0.2804, 0.2215, 0.7783], ["O", "2a", 0.4949, 0.7638, 0.5055]], "relaxed_in": "r²SCAN", "starting_structure": "a guess, made by putting other elements into another crystal's structure, and relaxing or resizing it with learned potentials"}, "ground_state": {"method": "r²SCAN", "program": "dft", "energy_above_hull_meV_per_atom": 0, "magnetic_order": "ferromagnetic", "kind_of_order_is_decided_in_this_method": false}, "notes_on_the_results": {"notes": ["In 10²¹ V/m², Vzz comes out as +13.9 (asymmetry 0.67) at Eu. That isn't given as a value, since the f shell isn't half full, and this calculation can't be relied on for which of its orbitals are filled.", "By Löwdin's projections, Al's p orbital along the axis of Vzz holds 0.46 electrons, and the two across it 0.44 each on average. These counts move charge from anions to cations, so they compare only between sites with like neighbours, and to about 0.03 electron. In our tests an imbalance of under 0.2 electron followed the gradient poorly.", "Where the asymmetry is near 1, Vzz's sign and axis say little.", "The remaining notes are on the crystal's structure and ground state.", "Its Eu has a moment of about 6 μB, which marks it as trivalent, or nearly so. The real trivalent ion has no moment in its ground state, since its orbital moment, which is left out here, cancels its spin. r²SCAN also puts its one empty majority-spin 4f level at or just above the Fermi level, which closes any real gap or makes it far too narrow.", "The magnetic order is undecided, since the lowest states are too close to rank with confidence."]}, "run_times": {"this_property": ["r²SCAN single point with electric field gradients (18 atoms, 192 k-points, spin-polarised): 5.2 min on 16 vCPUs (Intel Xeon).", "r²SCAN single point (18 atoms, 192 k-points, spin-polarised): 2.5 min on 16 vCPUs (Intel Xeon).", "Together these used 2.1 vCPU-hours."]}}